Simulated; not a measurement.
{"formula": "FePtBr6", "space_group": "C2/c", "property": "orbital make-up of the electronic states", "method": {"name": "r²SCAN+U+rVV10 (U = 2.5 eV on Fe), with Löwdin's projections of the states", "program": "our DFT code", "known_error": "In our tests on eleven compounds of Cr to Ni, VASP's U, which acts on other orbitals than our DFT code's, gave the d states 1 to 9 points more of the valence edge, in one made the lowest empty state another band's, and moved the d states' centre up by up to 0.4 eV and the anion's p down by up to 0.6 in the five where those were compared, while another choice of orbitals often changes a share by 10 to 60% of itself."}, "notes": ["Our DFT code projects the states on free atoms' orbitals, made orthogonal by Löwdin's method, and our own script averages over energy, so counts and shares are approximate.", "A shell's centre is the mean energy of the middle 80% of its filled states, over all its element's atoms, and its marks are the means around their 10% and 90% points. Its count includes its share of the bonds, so a formally empty shell has one too.", "Energies are from the valence-band top, and states are counted down to −12 eV, or −17 for Br 4p. A shell may have gaps between its marks, so its centre is a mean and needn't be a level. Weight in a distant band can pull a mark far out, and the centre too.", "The U lowers the filled states of the shell that it acts on and raises the empty ones, so these figures depend on its size.", "The shares of the highest filled and the lowest empty state are means over any states that are degenerate with them. Those within 0.3 eV can differ, since a flatter band nearby can outweigh that state.", "The rest of the states lies in shells that aren't named, such as most elements' outer s, or in no orbital, as between the atoms. Most metals' empty p shells aren't projected on, so their neighbours' counts and shares take in part of that weight.", "These states are calculated without spin–orbit coupling, which would split Br 4p and Pt 5d.", "The remaining notes are on the crystal's structure and ground state.", "The crystal's structure is within 0.1 Å of space group P-31c.", "In our tests on five chlorides and bromides, the gap in r²SCAN with a U was up to 1.5 eV too narrow.", "r²SCAN+U+rVV10 can choose the wrong magnetic order, or give one to a crystal that really has none.", "With a U, an order of the d orbitals can distort a crystal far more than it really does."], "caution": "The crystal's structure or ground state is in some doubt; see the notes after the results.", "structure": {"cell": {"a": 6.473, "b": 11.204, "c": 11.99, "beta": 90.09}, "sites": [["Fe", "4e", 0, 0.0015, 0.25], ["Pt", "4e", 0, 0.6665, 0.25], ["Br", "8f", 0.15, 0.1746, 0.8704], ["Br", "8f", 0.1628, 0.4868, 0.8711], ["Br", "8f", 0.1875, 0.162, 0.3704]], "relaxed_in": "r²SCAN+U+rVV10 (U = 2.5 eV on Fe)", "starting_structure": "a guess, made by putting other elements into another crystal's structure, and relaxing or resizing it with learned potentials"}, "values": {"filled_shells": {"Fe 3d": {"electrons_per_atom": 6.2, "centre_eV": -3.54, "lower_mark_eV": -5.2, "upper_mark_eV": -0.3}, "Pt 5d": {"electrons_per_atom": 8.3, "centre_eV": -3.78, "lower_mark_eV": -5.2, "upper_mark_eV": -1.0}, "Br 4p": {"electrons_per_atom": 5.3, "centre_eV": -2.28, "lower_mark_eV": -4.9, "upper_mark_eV": -0.6}}, "shares_within_0.3_eV_of_the_valence_band_top_percent": {"Fe 3d": 52, "Br 4p": 44, "Pt 5d": 3, "the rest": 1}, "shares_within_0.3_eV_of_the_conduction_band_bottom_percent": {"Br 4p": 61, "Pt 5d": 35, "Fe 3d": 1, "the rest": 4}, "shares_of_the_highest_filled_state_percent": {"Fe 3d": 62, "Br 4p": 35, "Pt 5d": 2, "the rest": 1}, "shares_of_the_lowest_empty_state_percent": {"Br 4p": 59, "Pt 5d": 36, "Fe 3d": 1, "the rest": 4}}, "ground_state": {"method": "r²SCAN+U+rVV10", "program": "our DFT code", "energy_above_hull_meV_per_atom": 0, "magnetic_order": "antiferromagnetic"}, "notes_on_the_results": {"notes": ["The remaining notes are on the crystal's structure and ground state.", "The crystal's relaxation began in space group P-31c with 16 atoms in the primitive cell, and didn't keep that symmetry.", "The electrons with a U may settle in several states, and this is the lowest that a search found in this cell."]}, "run_times": {"this_property": ["Our DFT code, r²SCAN+U+rVV10 single point with density of states (16 atoms, 75 k-points, 500-point k-mesh for the density of states, spin-polarised): 4.7 min on 16 vCPUs (Intel Xeon)."]}}